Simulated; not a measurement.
{"formula": "HgSe", "space_group": "F-43m", "property": "a first look at the phonon spectrum and its stability", "method": {"name": "harmonic phonons in a learned potential, starting from the crystal as relaxed in r²SCAN+rVV10", "program": "the learned potential PET-OMAD", "settings": {"potential": "PET-OMAD"}, "run_in": "PET-OMAD", "by_quantity": ["standard entropy: PET-OMAD, harmonic, on a structure that the potential relaxed and DFT didn't, at 298 K", "heat capacity: PET-OMAD, harmonic, at constant volume, on a structure that the potential relaxed and DFT didn't, at 298 K", "highest phonon at Γ without LO–TO splitting: PET-OMAD, harmonic, on a structure that the potential relaxed and DFT didn't"], "in_general": "The potential, and not DFT, relaxes the crystal. Force constants come from moving each atom in a supercell. A potential has no electric fields or spins, so the LO–TO splitting is missing. In PET-MAD, 14 of 217 non-magnetic crystals known at room temperature have imaginary modes, and nine in ten of the stable ones' entropies lie within 8% of measured ones (CRC Handbook; Robie and Hemingway, 1995). The potential gives the forces, and no DFT is run. Our own scripts relax the crystal, and find the force constants and frequencies at the calculated wavevectors. phonopy interpolates, and the scripts sum over its modes."}, "notes": ["Dispersion: every mode's frequency in cm⁻¹ along three lines from Γ, in the reciprocal axes of the conventional cell, up to the wave that doubles the primitive cell. A point with * is interpolated."], "structure": {"cell": {"a": 6.144}, "sites": [["Hg", "4a", 0, 0, 0], ["Se", "4c", 0.25, 0.25, 0.25]], "relaxed_in": "r²SCAN+rVV10", "starting_structure": "a measured one from the Crystallography Open Database"}, "values": {"has_no_imaginary_phonon_by_a_learned_potential": true, "lowest_optical_phonon_at_Γ_(negative_if_imaginary)_by_a_learned_potential_in_cm⁻¹": 125, "highest_phonon_at_Γ_without_the_LO_shift_by_a_learned_potential_in_cm⁻¹": 125, "lowest_phonon_among_the_waves_that_double_the_cell_(negative_if_imaginary)_by_a_learned_potential_in_cm⁻¹": 13, "most_imaginary_phonon_(negative_or_0_if_there_is_none)_by_a_learned_potential_in_cm⁻¹": 0, "top_of_the_phonon_spectrum_by_a_learned_potential_in_cm⁻¹": 178, "mean_phonon_frequency_by_a_learned_potential_in_cm⁻¹": 100, "ratio_of_the_lowest_phonon_gap's_upper_edge_to_its_lower_(1_if_there_is_no_gap)_by_a_learned_potential": 1.33, "zero-point_energy_by_a_learned_potential_in_meV_per_atom": 18.6, "vibrational_entropy_at_298_K_by_a_learned_potential_in_J/(K·mol_of_atoms)": 51.3, "harmonic_heat_capacity_at_298_K_by_a_learned_potential_in_J/(K·mol_of_atoms)": 24.3}, "notes_on_the_results": {"notes": ["Harmonic phonons in the learned potential PET-OMAD, which learned PBEsol, from moving each atom in a supercell at least 21 Å across. The potential itself relaxed the crystal, to 28.87 Å³ per atom, and every value here is for that structure, which DFT didn't relax.", "Stability: no mode is imaginary at the wavevectors that were calculated, and the interpolation finds none between them, though it can miss a weak instability to a uniform strain.", "At Γ the optical modes are at 125 (×3) cm⁻¹. The whole spectrum's top is 178 cm⁻¹.", "On the zone's boundary, where a wave doubles the cell, the lowest mode at each point is 13 cm⁻¹ at X and 19 cm⁻¹ at L. The softest has 86% of its kinetic energy on Hg and 14% on Se, and moves the atoms mostly across the wavevector. Hg moves furthest.", "Branches, with each element's share of their kinetic energy: 3 from 0 to 94 cm⁻¹ (87% Hg, 13% Se); 3 from 125 to 178 cm⁻¹ (87% Se, 13% Hg). The gap between them is 31 cm⁻¹ wide, and the frequency of its upper edge is 1.33 times that of its lower edge.", "The mean frequency is 100 cm⁻¹. By element it is 57 for Hg and 143 for Se. At 298 K the root-mean-square displacement along one axis is 0.212 Å for Hg and 0.156 Å for Se.", "The zero-point energy is 18.6 meV per atom, and the vibrational free energy, with it, is −79 meV per atom at 298 K, −270 at 600 K and −583 at 1000 K. At 298 K the entropy is 51.3 and the heat capacity at constant volume 24.3 J/(K·mol of atoms), which is 97% of 3R. These leave out anharmonicity, thermal expansion and any part of the electrons or spins.", "Along (ζ, 0, 0), ζ = 0: 0 (×3), 125 (×3); ζ = 1/4*: 22 (×2), 34, 134 (×2), 146; ζ = 1/2: 23 (×2), 67, 148 (×2), 161; ζ = 3/4*: 17 (×2), 87, 161 (×2), 165; ζ = 1: 13 (×2), 94, 165 (×2), 166.", "Along (ζ, ζ, 0), ζ = 0: as above; ζ = 1/4: 16, 24, 52, 131, 139, 164; ζ = 1/2: 21, 28, 78, 146, 158, 174; ζ = 3/4: 18, 25, 88, 160, 161, 177; ζ = 1: 13 (×2), 94, 165 (×2), 166.", "Along (ζ, ζ, ζ), ζ = 0: as above; ζ = 1/8*: 15 (×2), 35, 129 (×2), 148; ζ = 1/4*: 20 (×2), 61, 137 (×2), 168; ζ = 3/8*: 19 (×2), 79, 144 (×2), 172; ζ = 1/2: 19 (×2), 83, 145 (×2), 176."]}, "run_times": {"this_calculation": ["The learned potential PET-OMAD, relaxation, and finite-displacement phonons in a supercell (256 atoms, 12 displacements): 16 s on 4 vCPUs (AMD EPYC).", "phonopy, phonon spectrum and thermal properties from given force constants (2 atoms): 1 s on 4 vCPUs (AMD EPYC).", "phonopy, phonon dispersion from given force constants (2 atoms): 2 s on 4 vCPUs (AMD EPYC).", "Together these used 76 vCPU-seconds."]}}